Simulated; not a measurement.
{"series": "infrared bands: on several surfaces: Si₂Cl₆ binds at X–H and loses Cl as HCl", "what_changes": "the surface", "about": "These values are gathered from the members' own records, and the series may have further members that aren't given here. A pair of members is compared in the methods that have both. The methods disagree on it if two put it in opposite orders, each by more than any stated margin, and it's otherwise too close to tell if one is within that margin. Signs are counted likewise. A percentage is null where the mean size is within the margin. Agreement between methods doesn't show that they're right.", "quantities": [{"quantity": "the harmonic wavenumber of the highest heavy-atom stretch of O on A and M, after the step, in cm⁻¹", "methods_and_checks": ["Plane-wave PAW DFT on slabs in VASP 6.6.1, with each method's force constants at its own minimum, for the atoms around the named group alone. In the quantity's name, M stands for an added group's central atom, A for one of the face's own atoms other than C, N, O or a chalcogen, and Hal for a halogen. A mean is over r²SCAN+rVV10's modes of that motion, by our code's assignment, whatever their phase or intensity, so neither it nor a highest mode need be where a member's band peaks. The other methods' modes are matched to those. Anharmonicity, which these values lack, lowers a stretch of H by about 4%, or more if it's hydrogen-bonded. Against 27 measured bands of groups on oxides and nitrides, mostly as powders or films, r²SCAN+rVV10's wavenumbers (with anharmonicity for stretches of H, and otherwise harmonic) are a median 1.5% off, or 27 cm⁻¹, with 11 too high. 25 are within 6%, and the worst is 9% off. Of 24 differences of 20 cm⁻¹ or more between like bands, 19 have the right sign, and their median error is 60%. 2 more measured bands couldn't be matched with a calculated one. 1 hadn't finished, and couldn't turn the verdict. That missed our marks, which were a median of 2.5%, nine in ten within 6%, four signs in five, and differences to 50%."], "members": [{"member": "amorphous InGaZnO₄ with 6.9 OH per nm²", "note": "Here it's the highest heavy-atom stretch of O on Ga and Si.", "r²SCAN+rVV10": 1053.0, "rev-vdW-DF2": 1001.0, "PBEsol": 1043.0}, {"member": "amorphous SiO₂ with 4.1 OH per nm²", "note": "Here it's the highest heavy-atom stretch of O on two Si.", "r²SCAN+rVV10": 1147.0, "rev-vdW-DF2": 1103.0, "PBEsol": 1109.0}, {"member": "hydroxylated monoclinic HfO₂(-111), with 2.3 terminal OH and 2.3 bridging OH per nm²", "note": "Here it's the highest heavy-atom stretch of O on Hf and Si. Its own record lists a doubt.", "r²SCAN+rVV10": 881.0, "rev-vdW-DF2": 850.0, "PBEsol": 860.0}], "agreement": {"margin": 10.0, "all methods": {"on_each_member's_sign": {"agree": 3, "disagree": 0}, "on_each_pair's_order": {"agree": 3, "disagree": 0}}, "rev-vdW-DF2 against r²SCAN+rVV10": {"on_each_member's_sign": {"agree": 3, "disagree": 0}, "on_each_pair's_order": {"agree": 3, "disagree": 0}, "mean_difference": -42.3, "mean_absolute_difference_as_percent_of_the_mean_size": 4.1, "mean_absolute_difference_in_changes_between_members_as_percent_of_their_mean_size": 7.9}, "PBEsol against r²SCAN+rVV10": {"on_each_member's_sign": {"agree": 3, "disagree": 0}, "on_each_pair's_order": {"agree": 3, "disagree": 0}, "mean_difference": -23.0, "mean_absolute_difference_as_percent_of_the_mean_size": 2.2, "mean_absolute_difference_in_changes_between_members_as_percent_of_their_mean_size": 10.5}}}]}